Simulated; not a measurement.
{"formula": "Ag2NiSnF8", "space_group": "P2/m", "property": "lattice thermal conductivity", "of": {"temperature_K": 300}, "method": {"name": "the phonons' Boltzmann equation by relaxation times, with three-phonon and isotope scattering but none by spins, and wave-like tunnelling between branches, on forces from r²SCAN+U", "program": "The DFT code and phono3py 4.13, with our own scripts for the force constants", "known_error": "In our tests near 300 K, some in PBEsol, crystals that were too anharmonic for this method or had imaginary modes came out at 0.3 to 4 times the measured value."}, "notes": ["The crystal is taken as perfectly ordered, and any mixing of its elements on one kind of site, as in a solid solution, would usually lower the conductivity, and greatly if their masses differ widely.", "The forces are those of the antiferromagnetic state that was calculated, at 0 K. Heat that the spins carry is left out, and so is their scattering of phonons. That scattering would lower the lattice's part, above all where the spins are disordered. In our test at 300 K, MnF₂, MnO and MnTe, and NiO and Fe₂O₃ with a U, came out at 0.7 to 1.4 times their measured conductivities, but Cr₂O₃ at 3.4 times.", "An element's sites are numbered in the order in which the structure lists them.", "Wavevectors q are in the reciprocal axes of the conventional cell.", "The values leave out spin–orbit coupling.", "The remaining notes are on the crystal's structure and ground state.", "In our tests on five chlorides and bromides, the gap in r²SCAN with a U was up to 1.5 eV too narrow. We have tested no fluoride, whose gap may be several eV too narrow.", "r²SCAN+U can choose the wrong magnetic order, or give one to a crystal that really has none."], "caution": "Some of these results are doubtful; see the notes after them.", "structure": {"cell": {"a": 5.054, "b": 6.361, "c": 5.578, "beta": 91.76}, "sites": [["Ag", "2i", 0, 0.23, 0], ["Ni", "1g", 0.5, 0, 0.5], ["Sn", "1h", 0.5, 0.5, 0.5], ["F", "2m", 0.2725, 0, 0.223], ["F", "2n", 0.264, 0.5, 0.2143], ["F", "4o", 0.2947, 0.263, 0.6372]], "relaxed_in": "r²SCAN+U (U = 2.4 eV on Ni)", "starting_structure": "a calculated one from the Alexandria database"}, "values": {"conductivity_W_per_m_K": null}, "ground_state": {"method": "r²SCAN+U", "program": "dft", "energy_above_hull_meV_per_atom": 80, "magnetic_order": "antiferromagnetic"}, "notes_on_the_results": {"notes": ["The conductivity isn't settled, since the fitted force constants give imaginary phonons, among them one of 13i cm⁻¹ at q = (5/11, 0, 1/3) (in the Brillouin zone of P2/m), with 58% of its kinetic energy on F (22% on F1 and 19% on F3) and 27% on Ag, so the crystal may be unstable at 0 K in this method, though the error from the fit or the k-points can be as large in a soft mode.", "With the imaginary modes simply left out, phono3py gives 1.00 W/(m K) at 300 K, as a mean over directions, with principal values from 0.57 to 1.3. That is by relaxation times and tunnelling, and without four-phonon scattering. It may be far off, and counts as no value. In our test in DFT, five real crystals with modes of up to 110i cm⁻¹ came out at 0.3 to 1.9 times their measured conductivities.", "Its harmonic spectrum, by frozen waves, leaves it unsettled whether any mode is imaginary. The lowest came out at 6i cm⁻¹ at q = (1/2, 0, 1/2)."]}, "run_times": {"this_property": ["Drawing of randomly displaced supercells: 2 s on 4 vCPUs (AMD EPYC).", "r²SCAN+U single point, 62 runs (spin-polarised): from 30 s (96 atoms, 4 k-points) to 2.2 min (120 atoms, 9 k-points) on 16 vCPUs (AMD EPYC), summing to 70 min.", "PBEsol+U single point (24 atoms, 24 k-points, spin-polarised): 28 s on 4 vCPUs (AMD EPYC).", "PBEsol+U relaxation, 3 runs (24 atoms, spin-polarised): from 15 s (30 k-points, 2 steps) to 32 s (120 k-points, 2 steps) on 16 vCPUs (AMD EPYC), summing to 78 s.", "PBEsol+U single point with band energies, 2 runs (24 atoms, 120 k-points, spin-polarised): 26 s (bands at 37 k-points) and 34 s (bands at 65 k-points) on 16 vCPUs (AMD EPYC).", "PBEsol+U DFPT permittivity and Born charges with their ground state (24 atoms, 72 k-points, further k-points of its own for the field's response, spin-polarised): 3.3 min on 16 vCPUs (AMD EPYC).", "phono3py, harmonic phonons, after a fit of force constants to given forces (12 atoms, 891 q-points): 61 s on 16 vCPUs (AMD EPYC).", "phono3py, phonon Boltzmann transport by relaxation times with three-phonon scattering, after a fit of force constants to given forces (12 atoms, 891 q-points): 6.9 min on 16 vCPUs (AMD EPYC).", "Together these used 22 vCPU-hours."]}}